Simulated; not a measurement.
{"formula": "IrBi2", "space_group": "P2_1/c", "property": "vacancy", "of": {"defect": "Bi vacancy", "site": ["Bi", "4e", 0.3537, 0.1388, 0.622], "charge": 0}, "method": {"name": "r²SCAN+rVV10 supercell, relaxed in a fixed cell", "program": "dft", "known_error": "In 25 pure metals the vacancy's energy was 0.3 eV from the measured one on average and up to 1.1 eV off; no alloy or metallic compound was checked, and of magnetic compounds only two oxides, whose O vacancies were 0.3 and 0.9 eV too high."}, "notes": ["It is in a supercell of 48 atoms that repeats every 10.0 Å.", "In the compound the chemical potential of Bi is at most its element's, and wherever it is lower, the vacancy costs less by as much.", "An element's sites are numbered in the order in which the structure lists them.", "The values leave out spin–orbit coupling."], "caution": "The crystal's structure or ground state is in some doubt; see the notes after the results.", "values": {"formation_energy_with_its_atom_put_in_its_element_eV": 3.26, "the_same_with_no_atom_moved_eV": 3.62, "element_as": "rhombohedral Bi (space group R-3m)", "change_of_net_moment_muB": 0.0}, "structure": {"cell": {"a": 6.91, "b": 6.814, "c": 6.995, "beta": 115.94}, "sites": [["Ir", "4e", 0.228, 0.0014, 0.2105], ["Bi", "4e", 0.1541, 0.6396, 0.325], ["Bi", "4e", 0.3537, 0.1388, 0.622]], "relaxed_in": "r²SCAN+rVV10", "starting_structure": "a calculated one from the Materials Project"}, "ground_state": {"method": "r²SCAN+rVV10", "program": "dft", "energy_above_hull_meV_per_atom": 0, "magnetic_order": "none"}, "notes_on_the_results": {"notes": ["Of the sites that DFT relaxed, the cheapest is Bi2.", "Relaxing moves the nearest atoms: 3 Ir by 0.10 Å outwards on average; 1 Bi by 0.31 Å inwards.", "A learned potential (PET-OMat) gave DFT its first guesses. It also pushed the atoms around this vacancy to look for other minima, and the lowest that it reached in that way led DFT to a higher form. From the undistorted crystal, DFT reached the same energy. Also relaxed: Bi1 from its first guess, 0.13 eV higher (its largest move is Bi's 0.26 Å); Bi2 from a pushed guess, 0.80 eV higher (its largest move is Ir's 2.02 Å and its shortest new contact is Ir–Ir at 2.61 Å); Bi1 from a pushed guess, 0.80 eV higher (its largest move is Ir's 2.50 Å and its shortest new contact is Bi–Ir at 2.68 Å). Part of that comparison is only on the relaxation's coarser k-points.", "The remaining notes are on the crystal's structure and ground state.", "The ground state's bands, in r²SCAN+rVV10, touch or overlap only slightly, and that functional can close a real gap.", "Spin–orbit coupling takes the ground state's density of states at the Fermi level from 0.07 to 0.05 per eV per atom."]}, "run_times": {"this_property": ["The learned potential PET-OMat, relaxations of a supercell with a vacancy (47 atoms, 2 defect positions): 29 s on 16 vCPUs (AMD EPYC).", "r²SCAN+rVV10 relaxation in a fixed cell, 6 runs (18 k-points): from 1.7 min (47 atoms, 5 steps) to 3.0 min (47 atoms, 7 steps) on 16 vCPUs (Intel Xeon), summing to 14 min.", "r²SCAN+rVV10 single point, 15 runs: from 38 s (12 atoms, 588 k-points) to 8.1 min (47 atoms, 147 k-points) on 16 vCPUs (Intel Xeon), summing to 45 min.", "r²SCAN+rVV10 single point (12 atoms, 72 k-points): 32 s on 4 vCPUs (Intel Xeon).", "Together these used 16 vCPU-hours.", "Its runs, timed or not, include those on the perfect crystal, but not any shared ones behind its element's energy."]}}